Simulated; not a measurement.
{"formula": "CsRbTcF6", "space_group": "P-31c", "property": "effective masses", "method": {"name": "r²SCAN without spin–orbit coupling or phonons, as the bare bands' conductivity masses, averaged over each edge's carriers at 300 K", "program": "The DFT code and BoltzTraP2 26.3.1"}, "notes": ["A carrier's mass is the harmonic mean over directions.", "The distance to the next band is the least at one k-point, among the states within 0.1 eV of the edge.", "A density-of-states mass is that of one band with both spins which would hold as many carriers.", "The moments are held in their order, which a real crystal may have lost at 300 K. Another order, even of nearly the same energy, can halve or double a heavy mass.", "Values are capped at 50 mₑ. A heavier mass is only rough, and the interpolation's noise can make it far too light.", "The remaining notes are on the crystal's structure and ground state.", "r²SCAN can choose the wrong magnetic order, or give one to a crystal that really has none."], "caution": "Some of these results are doubtful; see the notes after them.", "structure": {"cell": {"a": 6.696, "c": 10.217}, "sites": [["Cs", "2b", 0, 0, 0], ["Rb", "2c", "1/3", "2/3", 0.25], ["Tc", "2d", "2/3", "1/3", 0.25], ["F", "12i", 0.0924, 0.4269, 0.643]], "relaxed_in": "r²SCAN", "starting_structure": "a calculated one from the Alexandria database"}, "values": {"electron_mass_mₑ": "over 50", "electron_masses_by_direction_mₑ": {"in the ab plane": "over 50", "along c": "over 50"}, "electron_density_of_states_mass_mₑ": 21, "effective_density_of_conduction_states_at_300_K_per_cm3": 2.4e+21, "conduction_bottom_at": "Γ", "distance_to_the_next_conduction_band_of_its_spin_eV": 0.0, "distance_to_the_conduction_bottom_of_the_other_spin_eV": 1.38, "hole_mass_mₑ": "over 50", "hole_masses_by_direction_mₑ": {"in the ab plane": "over 50", "along c": 44}, "hole_density_of_states_mass_mₑ": 21, "effective_density_of_valence_states_at_300_K_per_cm3": 2.3e+21, "valence_top_at": "Γ", "distance_to_the_next_valence_band_of_its_spin_eV": 0.0, "distance_to_the_valence_top_of_the_other_spin_eV": 2.76}, "ground_state": {"method": "r²SCAN", "program": "dft", "energy_above_hull_meV_per_atom": 53, "magnetic_order": "ferromagnetic", "kind_of_order_is_decided_in_this_method": false}, "notes_on_the_results": {"notes": ["Electrons, whose edge lies at Γ: 150 mₑ in the ab plane and 120 along c, with a harmonic mean of 140. Their density-of-states mass, that of one band with both spins which would hold as many carriers as all their valleys do, is 21.1 mₑ. At the edge's own wavevector, the next band of its spin lies 0.03 eV higher. Among the states within 0.1 eV of the edge, that vertical distance falls to zero. The other spin's edge lies about 1.38 eV higher.", "Holes, whose edge lies at Γ: 89 mₑ in the ab plane and 43.7 along c, with a harmonic mean of 66. Their density-of-states mass, that of one band with both spins which would hold as many carriers as all their valleys do, is 20.5 mₑ. Two bands of one spin meet at the edge, to within 5 meV. The other spin's edge lies about 2.76 eV lower.", "The interpolation failed our checks on a uniform k-mesh of 144 points, so these masses are from one of 384, with any finer points near the band edges.", "The remaining notes are on the crystal's structure and ground state.", "The magnetic order is undecided, since the lowest states are too close to rank with confidence.", "The gap depends on the order: in r²SCAN and on the same k-points, another state, with opposed spins and no net moment, has a gap that is 0.06 eV wider.", "Without a U, the gap in r²SCAN of a compound with moments on an open d shell can be several times too narrow."], "on_the_method": {"known_error": "We have no test on magnets or on bands as narrow as its electrons' and holes', whose masses depend strongly on the functional, and whose real carriers often hop as small polarons."}}, "run_times": {"this_property": ["r²SCAN single point with band energies, 9 runs (18 atoms, 144 k-points, spin-polarised): from 13 s (bands at 24 k-points) to 87 s (bands at 320 k-points) on 16 vCPUs, summing to 5.8 min.", "BoltzTraP2, band interpolation and Boltzmann transport, 2 runs (18 atoms, 12 bands): 4 s (27 irreducible k-points) and 4 s (196 irreducible k-points) on 4 vCPUs (AMD EPYC).", "Together these used 94 vCPU-minutes."]}}